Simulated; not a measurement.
{"reaction": "[CeCl₂(H₂O)₆]²⁺ ⇌ [CeCl₂(OH)(H₂O)₄]⁺ + H₂O + H⁺", "what": "Loss of a proton from Ce(IV) with 2 × chloride, at a net charge of +2", "ligand": {"name": "chloride", "as_a_neutral_molecule": "HCl", "SMILES_without_its_movable_protons,_and_with_its_donors_numbered": "[Cl-:1]"}, "about": "An equilibrium in water at 25 °C and infinite dilution, of the sort that decides what wet etches, cleans and polishes dissolve and keep in solution. A complex here has one central atom, and is given in its lowest form found, with whatever number of bound waters that has. Ions and ligands are crossed to fill series, so many of these species would really precipitate, polymerise or react further, or form too slowly to be seen, and none of that is considered.", "series": ["Loss of a proton from M(IV) with 2 × chloride, at a net charge of +2", "Loss of a proton from Ce(IV) with 2 × L, at a net charge of +2", "Loss of a proton from Ce(IV) with n × chloride, at a net charge of +4 − n", "Loss of a proton from Ce(IV) with 2 × chloride, at a net charge of q"], "method": {"solvent": "There are two models of the water, both inside a continuum. The fuller one gives each solute 12 explicit outer waters, beyond any that are bound to its centre. The other has no outer waters. The continuum has no hydrogen bonds, and hydrates small or highly charged ions too weakly, so without outer waters a reaction that neutralises charge is often too favourable by many powers of ten.", "structures": "The learned potential OrbMol-v2, with a cheap continuum and corrections from DFT, searched the number of bound waters, the donors, the protons' places, the shape and the conformation. The lowest forms were then relaxed in B3LYP-D4 by PySCF, in C-PCM water with SMD's radii, with def2-SVP on H to F, def2-TZVP on heavier atoms (less the main groups' f functions), and diffuse functions on N, chalcogens and halogens. They were ranked by their free energy in ωB97M-V, the main method, less 8 kJ/mol for each bound water, which is our estimate of its gain from outer waters. The lowest was given outer waters, as were any close second and any likely form with one or two more bound waters, which may last only among outer ones. The lowest of those was then taken, by that method and the potential's vibrations, or by DFT's own where those were in doubt. It's used in every method. The model with no outer waters uses the form from which that cluster was begun, which needn't be its own lowest. Except under its clusters, a species is described below as it is with no outer waters.", "outer_waters": "The learned potential searched about 250 arrangements of the outer waters on that form, and B3LYP-D4 relaxed the whole of the likeliest cluster in which the solute keeps its protons and ligands. Its vibrations are from one-sided differences of DFT's forces, less the potential's estimate of their anharmonic error. A solute X has the chemical potential of X(H₂O)₁₂, less that of (H₂O)₁₂ at a twelfth of the liquid's concentration. One minimum so stands for the liquid's many arrangements. Bound waters may come off as it relaxes, which leaves more than 12 outer ones, and those further ones are subtracted at water's own chemical potential. The solute's conformation isn't searched again among the waters, so it may keep an inner hydrogen bond that they would really open. A free ligand, or an ion with only water's ligands, usually has the mean of two or three independent searches. Any CCSD(T) value with outer waters is ωB97M-V's, plus what CCSD(T) changes in the reaction without them, in which each proton is for this counted as H₃O⁺ less H₂O. There is none if a species has another form among the waters.", "free_energies": "All methods share the terms for nuclear motion: a rigid rotor with B3LYP-D4's unscaled harmonic vibrations, from differences of its forces, with Grimme's free-rotor entropy for modes under about 100 cm⁻¹. Small imaginary wavenumbers, which waters' nearly free turns often give, count as real. The terms include the spin's multiplicity and the symmetry number, which for a complex and its clusters is that of its donors on the nearest ideal polyhedron, halved if it's chiral and its ligand isn't. A linear complex has the whole molecule's, if that is larger. Other forms, conformers and orbital degeneracy aren't counted. Solutes are at 1 mol/L, and water is the pure liquid.", "stand_ins": "So it searched again, with a closed-shell element standing in for the centre, for the forms and outer waters of [CeCl₂(H₂O)₆]²⁺, and for the forms and outer waters of [CeCl₂(OH)(H₂O)₄]⁺. DFT relaxed both results with the real element, and the second was taken if it was clearly lower or a new form.", "energies": "Final energies are single points by PySCF, in the def2-TZVPD basis with density fitting, in SMD's continuum of water at 25 °C, with SMD18's radii for Br and I and at least 2 Å for each metal. Elements past Kr have def2's scalar-relativistic core potentials, and there is no other relativity, no spin–orbit coupling and no counterpoise correction. The second continuum is C-PCM, with 1.2 times the van der Waals radii (1.32 Å for H, and at least 2.4 Å for metals) and no surface tensions. The values in a vacuum are on the same structures. There most ions with two or more negative charges don't bind their last electrons, which only the basis holds in. Ce has def2-TZVP, with no diffuse functions.", "water": "With outer waters, a water molecule's chemical potential is the step from (H₂O)₁₂ to (H₂O)₁₃, by the means of about 16 searches of each. Without them, it's that of one molecule in the continuum, at 55.34 mol/L.", "protons": "With outer waters, the proton's chemical potential is calculated, as the step from (H₂O)₁₂ to H⁺(H₂O)₁₂. Without them it isn't calculated: its hydration free energy is −1112.5 kJ/mol, which Tissandier and colleagues derived from measurements (as given by Kelly, Cramer and Truhlar, J. Phys. Chem. B 111, 408).", "properties": "Charges, spins and Wiberg's bond orders are of ωB97M-V's orbitals in SMD, in intrinsic atomic orbitals that are built on the free atoms' Hartree–Fock orbitals. The frontier levels are that calculation's too, where the lowest empty one is often a diffuse state, and the dipole is about the centre of mass.", "tests": "Of 464 species that were searched again with twice the starts, 13 came out over 14 kJ/mol lower with outer waters, which is 2.5 powers of ten in a constant, and 13 as much higher. The largest fall was 25 kJ/mol. Of 925 searches of outer waters on ions that had several, 1 ended over 25 kJ/mol above their middle one, or the lower of two. Such a stray is left out, but wouldn't be noticed in a complex with a ligand, which nearly always has only one. In 189 reactions with no outer waters, ωB97M-V/def2-QZVPPD was 2.9 kJ/mol from the main method on average (4.2% of their free energies' mean size). In 189 reactions with no outer waters, ωB97M-V by Psi4 was 0.9 kJ/mol from the main method on average (1.3% of their free energies' mean size).", "runs": "The runs below include those on rival forms, whose warnings needn't apply to the forms that are used."}, "results": [{"model": "with 12 outer waters", "equation": "[CeCl₂(H₂O)₆]²⁺ ⇌ [CeCl₂(OH)(H₂O)₄]⁺ + H₂O + H⁺", "known_error": "Against 183 pKa values of complexes and oxoacids that were measured, or follow from measured constants, ωB97M-V's values with 12 outer waters were 1.6 powers of ten off on average (26% of their mean size), with a mean error of −0.3. The other methods' average misses were: PBE0-D3(BJ) 2.2, r²SCAN-D4 2.6, CCSD(T) 2.1 (on 81). Between like-charged cases that differ only in the ion or the ligand, the 1548 changes were off by 55% of their measured mean size, and 90% of the 1221 of a power of ten or more had the right sign. Within one oxidation state, the 563 changes were off by 80% of their measured mean size, and 85% of the 362 of a power of ten or more had the right sign. The check of ωB97M-V, whose marks were 2 powers of ten, 50% and 85%, was missed. For the 27 with this case's charges, the mean error was −0.4, with a standard deviation of 1.6. For the 4 with this ligand, the mean error was +0.8. Too few have this ion to give an error for those.", "scatter": "Independent searches of one solute's outer waters scatter by about 6 kJ/mol, which here is a standard deviation of about 1.4 in the value.", "pKa": {"ωB97M-V": 0.1, "PBE0-D3(BJ)": -3.2, "r²SCAN-D4": -1.2}, "agreement": "The 3 methods differ in sign, and span 3.3. They share the structures and the model of the water, whose errors aren't in that spread."}, {"model": "with no outer waters", "equation": "[CeCl₂(H₂O)₆]²⁺ ⇌ [CeCl₂(OH)(H₂O)₄]⁺ + H₂O + H⁺", "known_error": "Against 184 pKa values of complexes and oxoacids that were measured, or follow from measured constants, ωB97M-V's values with no outer waters were 3.7 powers of ten off on average (61% of their mean size), with a mean error of −1.6. The other methods' average misses were: PBE0-D3(BJ) 3.7, r²SCAN-D4 3.6, LC-ωPBE-D3(BJ) 3.8, CCSD(T) 4.3 (on 98). Between like-charged cases that differ only in the ion or the ligand, the 1583 changes were off by 91% of their measured mean size, and 87% of the 1256 of a power of ten or more had the right sign. Within one oxidation state, the 564 changes were off by 118% of their measured mean size, and 85% of the 363 of a power of ten or more had the right sign. The check of ωB97M-V, whose marks were 2 powers of ten, 50% and 85%, was missed. For the 27 with this case's charges, the mean error was −3.1, with a standard deviation of 2.6. For the 4 with this ligand, the mean error was −2.4. Too few have this ion to give an error for those.", "pKa": {"ωB97M-V": -7.3, "PBE0-D3(BJ)": -5.5, "r²SCAN-D4": -4.8, "LC-ωPBE-D3(BJ)": -7.0}, "agreement": "The 4 methods agree in sign, and span 2.5, or 34% of ωB97M-V's value. They share the structures and the model of the water, whose errors aren't in that spread.", "in_another_continuum": {"ωB97M-V in C-PCM": -12.9}}], "free_energy's_parts_kJ_per_mol": {"ωB97M-V energy in a vacuum": 556.4, "ωB97M-V SMD solvation": 606.6, "the protons' cited hydration": -1112.5, "B3LYP-D4 nuclear motion, with spin and symmetry": -92.0, "total with no outer waters": -41.6, "ωB97M-V change to the model with outer waters": 42.4, "total with 12 outer waters": 0.9}, "species": [{"species": "[CeCl₂(H₂O)₆]²⁺", "spin": "singlet", "coordination_number": 8, "shape": "square antiprismatic", "bonds_to_the_centre": [{"donor": "Cl", "B3LYP-D4_lengths_Å": [2.603, 2.606], "ωB97M-V_bond_orders": [1.06, 1.06]}, {"donor": "H₂O", "B3LYP-D4_lengths_Å": [2.462, 2.463, 2.464, 2.474, 2.484, 2.496], "ωB97M-V_bond_orders": [0.42, 0.42, 0.42, 0.41, 0.4, 0.39]}], "ωB97M-V_charges_e": {"Ce": 1.23, "Cl, on average": -0.34, "H₂O, on average": 0.24}, "most_positive_proton": {"on": "O", "ωB97M-V_charge_e": 0.442, "B3LYP-D4_bond_length_Å": 0.971}, "ωB97M-V_levels_eV": {"highest filled": -10.729, "lowest empty": -2.825}, "ωB97M-V_dipole_D": 24.78, "ωB97M-V_SMD_solvation_energy_kJ_per_mol": -1059.9, "B3LYP-D4_zero_point_energy_kJ_per_mol": 386.1, "symmetry_number": 1.0, "searched": {"relaxations by the learned potential": 396, "constitutions ranked by DFT": 31, "forms that DFT began to relax": 12}, "other_forms": [{"form": "[CeCl₂(H₂O)₇]²⁺", "spin": "singlet", "shape": "tricapped trigonal prismatic", "donors": {"Cl": 2, "H₂O": 7}, "free_energy_above_it_with_no_outer_waters_kJ_per_mol": {"ωB97M-V": 8.7, "PBE0-D3(BJ)": 14.1, "r²SCAN-D4": 7.4, "LC-ωPBE-D3(BJ)": 15.8}}, {"form": "[CeCl₂(H₂O)₅]²⁺", "spin": "singlet", "shape": "pentagonal bipyramidal", "donors": {"Cl": 2, "H₂O": 5}, "free_energy_above_it_with_no_outer_waters_kJ_per_mol": {"ωB97M-V": 15.2, "PBE0-D3(BJ)": 9.0, "r²SCAN-D4": 15.8, "LC-ωPBE-D3(BJ)": 8.4}}], "B3LYP-D4_harmonic_wavenumbers_cm⁻¹": "30 66 68 90 98 109 121 127 132 138 140 149 155 172 179 185 193 197 215 233 236 242 248 261 270 276 301 330 334 344 366 370 385 496 505 518 523 534 550 1554 1557 1558 1560 1568 1574 3731 3732 3732 3734 3735 3737 3813 3814 3814 3816 3816 3818", "B3LYP-D4_atoms_Å": "Ce 0.000 0.000 0.000; Cl 0.012 -1.617 -2.044; Cl -2.565 -0.403 0.186; O -0.227 -2.100 1.267; O 1.766 1.652 -0.476; O -0.896 2.193 0.786; O -0.726 1.388 -1.915; O 2.214 -1.122 0.110; O 0.813 0.429 2.284; H 0.593 -2.451 1.654; H -0.917 -2.206 1.942; H 1.498 2.579 -0.589; H 2.530 1.657 0.124; H -0.212 2.797 1.122; H -1.616 2.215 1.438; H -0.283 1.310 -2.776; H -0.783 2.340 -1.723; H 2.699 -1.321 -0.708; H 2.855 -0.705 0.710; H 1.445 -0.209 2.657; H 1.168 1.313 2.474", "forms_compared_with_outer_waters": {"about": "Each is from its own search, and as DFT left it. Their free energies are by ωB97M-V and the learned potential's vibrations, and are unsure by about 10 kJ/mol. ", "forms": [{"form": "[CeCl₂(H₂O)₆]²⁺", "spin": "singlet", "shape": "square antiprismatic", "donors": {"Cl": 2, "H₂O": 6}, "free_energy_kJ_per_mol": 0}, {"form": "[CeCl₂(H₂O)₆]²⁺", "spin": "singlet", "shape": "dodecahedral", "donors": {"Cl": 2, "H₂O": 6}, "free_energy_kJ_per_mol": 12}]}, "its_clusters_with_outer_waters": [{"hydrogen_bonds_given_to_the_outer_waters": 11, "hydrogen_bonds_taken_from_them": 2, "ωB97M-V_charge_on_them_e": 0.74, "B3LYP-D4_bonds_to_the_centre_Å": {"Cl": [2.646, 2.661], "H₂O": [2.408, 2.41, 2.435, 2.443, 2.513, 2.523]}, "ωB97M-V_chemical_potential_less_that_with_no_outer_waters_kJ_per_mol": -40.6}], "the_first_cluster's_B3LYP-D4_atoms_Å": "Ce 0.000 0.000 0.000; Cl 0.304 -1.737 -1.993; Cl -2.446 -0.995 0.167; O 0.186 -1.868 1.511; O 1.579 1.715 -0.706; O -1.399 1.879 0.557; O -0.908 1.084 -2.089; O 2.362 -0.838 0.169; O 0.700 0.937 2.144; H 1.056 -2.084 1.926; H -0.496 -2.026 2.225; H 1.183 2.523 -1.122; H 2.284 1.989 -0.062; H -1.066 2.812 0.560; H -2.049 1.818 1.312; H -0.589 0.694 -2.918; H -0.678 2.044 -2.132; H 2.907 -0.578 -0.618; H 2.832 -0.479 0.940; H 1.577 0.589 2.475; H 0.811 1.928 2.163; O 1.337 3.545 2.322; H 2.223 3.356 1.946; H 1.460 3.637 3.302; O 3.115 0.141 2.929; H 3.035 -0.830 3.067; H 3.279 0.546 3.813; O 0.103 3.631 -1.871; H 0.404 4.270 -2.534; H -0.155 4.140 -1.066; O 1.614 3.527 5.015; H 1.962 4.322 5.447; H 2.282 2.825 5.191; O 2.503 -2.537 2.870; H 3.127 -3.104 2.389; H 2.292 -3.025 3.682; O 3.502 2.328 1.115; H 4.395 2.561 0.820; H 3.600 1.548 1.698; O 3.659 0.200 -1.969; H 2.964 0.885 -1.939; H 3.528 -0.260 -2.812; O -1.169 0.461 4.114; H -0.858 0.791 4.970; H -0.441 0.641 3.470; O 3.430 1.431 5.347; H 4.339 1.728 5.518; H 3.204 0.878 6.113; O -0.511 4.449 0.621; H -1.117 5.109 0.988; H 0.189 4.285 1.305; O -3.078 1.751 2.637; H -3.265 2.638 2.981; H -2.470 1.338 3.297; O -1.524 -2.190 3.542; H -1.436 -1.272 3.897; H -1.139 -2.765 4.221"}, {"species": "[CeCl₂(OH)(H₂O)₄]⁺", "spin": "singlet", "coordination_number": 7, "shape": "pentagonal bipyramidal", "opposite_each_other": ["Cl and OH"], "bonds_to_the_centre": [{"donor": "Cl", "B3LYP-D4_lengths_Å": [2.649, 2.669], "ωB97M-V_bond_orders": [0.96, 0.86]}, {"donor": "OH", "B3LYP-D4_lengths_Å": [2.057], "ωB97M-V_bond_orders": [1.32]}, {"donor": "H₂O", "B3LYP-D4_lengths_Å": [2.484, 2.496, 2.518, 2.52], "ωB97M-V_bond_orders": [0.39, 0.38, 0.35, 0.35]}], "ωB97M-V_charges_e": {"Ce": 1.21, "Cl, on average": -0.44, "OH": -0.18, "H₂O, on average": 0.21}, "most_positive_proton": {"on": "O", "ωB97M-V_charge_e": 0.438, "B3LYP-D4_bond_length_Å": 0.972}, "ωB97M-V_levels_eV": {"highest filled": -10.398, "lowest empty": -1.742}, "ωB97M-V_dipole_D": 14.92, "ωB97M-V_SMD_solvation_energy_kJ_per_mol": -422.5, "B3LYP-D4_zero_point_energy_kJ_per_mol": 283.6, "symmetry_number": 1, "searched": {"relaxations by the learned potential": 396, "constitutions ranked by DFT": 35, "forms that DFT began to relax": 12}, "other_forms": [{"form": "[CeCl₂(OH)(H₂O)₅]⁺", "spin": "singlet", "shape": "dodecahedral", "donors": {"Cl": 2, "OH": 1, "H₂O": 5}, "free_energy_above_it_with_no_outer_waters_kJ_per_mol": {"ωB97M-V": 6.2, "PBE0-D3(BJ)": 13.8, "r²SCAN-D4": 5.3, "LC-ωPBE-D3(BJ)": 15.7}}, {"form": "[CeCl₂(OH)(H₂O)₃]⁺", "spin": "singlet", "shape": "octahedral", "donors": {"Cl": 2, "OH": 1, "H₂O": 3}, "free_energy_above_it_with_no_outer_waters_kJ_per_mol": {"ωB97M-V": 18.6, "PBE0-D3(BJ)": 14.0, "r²SCAN-D4": 19.6, "LC-ωPBE-D3(BJ)": 14.4}}], "B3LYP-D4_harmonic_wavenumbers_cm⁻¹": "14i 45 61 69 78 91 94 101 102 105 113 125 140 150 156 188 211 220 235 236 254 266 282 317 322 346 437 463 465 474 491 524 1551 1563 1567 1568 3737 3738 3740 3742 3743 3817 3818 3822 3826", "B3LYP-D4_atoms_Å": "Ce 0.000 0.000 0.000; Cl 0.658 -0.814 -2.455; Cl -1.809 1.652 -1.006; O 1.481 -1.134 0.868; O -1.626 -1.798 -0.543; O 0.277 1.845 1.691; O 1.685 1.663 -0.791; O -1.371 -0.678 2.003; H -0.900 -0.594 2.848; H 1.526 -2.106 0.823; H -0.429 1.884 2.357; H 1.890 1.737 -1.737; H -1.498 -2.398 -1.295; H 1.108 1.802 2.192; H -2.207 -0.197 2.121; H -1.940 -2.340 0.199; H 1.613 2.573 -0.457", "forms_compared_with_outer_waters": {"about": "Each is from its own search, and as DFT left it. Their free energies are by ωB97M-V and the learned potential's vibrations, and are unsure by about 10 kJ/mol. ", "forms": [{"form": "[CeCl₂(OH)(H₂O)₄]⁺", "spin": "singlet", "shape": "capped trigonal prismatic", "donors": {"Cl": 2, "OH": 1, "H₂O": 4}, "free_energy_kJ_per_mol": 0}, {"form": "[CeCl₂(OH)(H₂O)₅]⁺", "spin": "singlet", "shape": "dodecahedral", "donors": {"Cl": 2, "OH": 1, "H₂O": 5}, "free_energy_kJ_per_mol": 12}]}, "its_clusters_with_outer_waters": [{"hydrogen_bonds_given_to_the_outer_waters": 8, "hydrogen_bonds_taken_from_them": 3, "ωB97M-V_charge_on_them_e": 0.47, "B3LYP-D4_bonds_to_the_centre_Å": {"Cl": [2.695, 2.704], "OH": [2.094], "H₂O": [2.446, 2.454, 2.457, 2.458]}, "ωB97M-V_chemical_potential_less_that_with_no_outer_waters_kJ_per_mol": -14.3}], "the_first_cluster's_B3LYP-D4_atoms_Å": "Ce 0.000 0.000 0.000; Cl 0.581 -1.374 -2.245; Cl -1.720 1.629 -1.305; O 1.026 -1.469 1.084; O -1.774 -1.674 -0.297; O 1.154 1.407 1.652; O 1.603 1.438 -1.176; O -1.650 0.235 1.791; H -1.398 -0.416 2.492; H 2.023 -1.464 1.133; H 0.933 1.499 2.613; H 2.519 1.045 -1.098; H -1.596 -2.390 -0.925; H 1.360 2.315 1.324; H -1.720 1.123 2.230; H -2.344 -2.058 0.434; H 1.650 2.342 -0.787; O 1.463 3.744 0.319; H 0.527 4.052 0.456; H 2.043 4.500 0.491; O 0.560 1.900 4.258; H 0.476 1.105 4.853; H 1.186 2.501 4.690; O 0.299 -0.372 5.672; H -0.005 -0.927 4.908; H -0.447 -0.359 6.291; O 4.015 0.311 -0.875; H 3.953 -0.440 -0.239; H 4.382 -0.069 -1.688; O -3.282 -2.782 1.580; H -2.647 -3.358 2.071; H -3.572 -2.119 2.226; O 3.713 -1.666 1.030; H 3.723 -2.647 0.865; H 4.205 -1.526 1.853; O -1.688 2.668 2.975; H -0.913 2.507 3.570; H -2.432 2.899 3.552; O -0.475 -1.647 3.416; H -0.819 -2.567 3.372; H 0.203 -1.614 2.702; O 0.632 -4.148 0.800; H 0.228 -4.345 -0.060; H 0.699 -3.159 0.832; O -1.177 4.172 0.700; H -1.462 3.529 0.024; H -1.362 3.709 1.551; O -1.285 -4.225 2.770; H -1.336 -5.053 3.271; H -0.591 -4.353 2.076; O 3.412 -4.313 0.512; H 3.792 -4.925 1.160; H 2.435 -4.381 0.633"}], "run_times": ["a search by a learned potential (OrbMol-v2, with a cheap continuum), with single points by B3LYP-D4 in C-PCM water in PySCF, 3 runs (3 to 27 atoms): 18 to 556 s each on 8 vCPUs (AMD EPYC).", "relaxation of the likeliest forms by B3LYP-D4 in C-PCM water, in PySCF, 4 runs (23 to 27 atoms): 1,192 to 2,213 s each on 16 vCPUs (AMD EPYC, Intel Xeon).", "a search by a learned potential (OrbMol-v2, with a cheap continuum), with single points and forces by B3LYP-D4 in C-PCM water in PySCF, 2 runs (23 to 27 atoms): 707 to 750 s each on 8 vCPUs (AMD EPYC).", "a search by a learned potential (OrbMol-v2, with a cheap continuum and a closed-shell stand-in for the centre), with single points and forces by B3LYP-D4 in C-PCM water in PySCF, 2 runs (23 to 27 atoms): 847 to 920 s each on 8 vCPUs (AMD EPYC).", "relaxation of the likeliest forms by B3LYP-D4 in C-PCM water, in PySCF (3 atoms): 17 s on 4 vCPUs (AMD EPYC).", "vibrations by B3LYP-D4 in C-PCM water, in PySCF (3 atoms): 5 s on 4 vCPUs (AMD EPYC).", "def2-TZVPD single points in PySCF, in four functionals in SMD water, and in ωB97M-V also in C-PCM and a vacuum, 12 runs (3 to 24 atoms): 11 to 1,495 s each on 4 vCPUs (AMD EPYC, Intel Xeon).", "vibrations by B3LYP-D4 in C-PCM water, in PySCF, 6 runs (14 to 24 atoms): 459 to 1,704 s each on 16 vCPUs (AMD EPYC, Intel Xeon).", "a search of outer waters by a learned potential (OrbMol-v2, with a cheap continuum), 5 runs (53 to 60 atoms): 559 to 1,453 s each on 32 vCPUs (AMD EPYC, Intel Xeon).", "relaxation with outer waters by B3LYP-D4 in C-PCM water, in PySCF, 8 runs (56 to 60 atoms): 1,247 to 4,060 s each on 32 vCPUs (AMD EPYC, Intel Xeon).", "a search of outer waters by a learned potential (OrbMol-v2, with a cheap continuum), with a closed-shell stand-in for the centre, 5 runs (53 to 60 atoms): 985 to 1,792 s each on 32 vCPUs (AMD EPYC, Intel Xeon).", "def2-TZVPD single points in PySCF, in three functionals in SMD water, 5 runs (53 to 60 atoms): 1,136 to 1,708 s each on 32 vCPUs (AMD EPYC, Intel Xeon).", "vibrations with outer waters by B3LYP-D4 in C-PCM water, in PySCF, 6 runs (53 to 57 atoms): 2,064 to 4,356 s each on 32 vCPUs (AMD EPYC, Intel Xeon).", "a search for forms with more bound waters by a learned potential (OrbMol-v2, with a cheap continuum), with single points by B3LYP-D4 in C-PCM water in PySCF (23 atoms): 111 s on 8 vCPUs (AMD EPYC).", "relaxation with outer waters by B3LYP-D4 in C-PCM water, in PySCF, 2 runs (53 atoms): 1,362 to 2,716 s each on 16 vCPUs (AMD EPYC)."]}